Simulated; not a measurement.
{"material": "amorphous SiO₂/largely crystalline HfO₂ with an oxide layer of 50% B and 50% Ce", "family": "dipole layers between amorphous silica and largely crystalline hafnia", "design": {"dopant": "B", "codopant": "Ce", "share": 50}, "added_cations_1e14_per_cm2": {"B": 3.63, "Ce": 3.63}, "method": "Learned potentials made this structure. NEP89 quenched the two films, and PET-MAD relaxed them, and then, with every mass set to 25 u, melted the middle of the stack at 5000 K, held it at 3200 K for 4.5 ps, cooled it to 1400 K in 9 ps and then to 100 K, and relaxed it. r²SCAN at 500 eV (PAW, Γ point, dipole correction) then relaxed it for up to 12 steps, towards 0.12 eV/Å. Atoms tagged 0 stayed where the potentials put them, and those tagged 2 moved as one body. The undoped stacks' and crystalline oxides' values were calculated beforehand in the DFT code, with the same PAW files. A threshold shift is the vacuum step of a blank, which is the same stack with a layer of HfO₂, less this stack's.", "check_against_measurements": "This method missed its check: for six elements, differences between mean shifts were 0.32 V off, where 0.25 was allowed and predicting no change gives 0.44. That supports a large change's direction, and not its size. The other quantities are unchecked. No measured shift was compared for B. No measured shift was compared for Ce.", "limits": "There is no silicon channel, gate metal or fixed charge, and the layer was put at the interface by hand. The potentials have no explicit long-range electrostatics. PET-MAD's energies favour large dipoles more than r²SCAN's do, so it probably exaggerates differences between layers. The slab's free faces can set its gap. The melt's height is fixed by an assumed volume for each oxide, which the added thickness mostly repeats.", "note": "This is one small glass. Its step scatters from glass to glass by 0.6 to 1.2 V, depending on the layer, so only the mean of many is a prediction. A state's shares are as the DFT code divides it among the atoms, and another division would give other shares.", "zero_of_the_shifts": "The blank only adds HfO₂ to HfO₂, which should shift nothing, yet its vacuum step lies 0.26 ± 0.05 V from that of the stack with no layer, for an unknown cause. So the zero of these shifts is unsure by about that much, and those from the blank were mostly more negative than the measured ones.", "threshold_shift_of_all_cells_V": {"mean": -0.518, "standard_error": 0.064, "cells": 124, "mean_from_the_stack_with_no_layer": -0.257}, "r2SCAN": {"vacuum_step_hafnia_less_silica_eV": -0.535, "slab_gap_eV": 1.275, "highest_filled_state_shares": {"Si": 0.0, "O": 0.95, "Hf": 0.05, "B": 0.0, "Ce": 0.0}, "lowest_empty_state_shares": {"Si": 0.0, "O": 0.03, "Hf": 0.0, "B": 0.0, "Ce": 0.97}, "threshold_shift_V": -1.244, "largest_force_left_eV_per_angstrom": 0.176, "dopants": {"B": {"effective_coordination_number": 2.72, "oxygen_bond_angstrom": 1.337, "share_of_its_oxygens_on_Si": 0.4, "share_of_its_oxygens_on_Hf": 0.3}, "Ce": {"effective_coordination_number": 4.56, "oxygen_bond_angstrom": 2.196, "share_of_its_oxygens_on_Si": 0.27, "share_of_its_oxygens_on_Hf": 0.6}}, "Si_O_Si_bridges": 44, "oxygens_on_one_Si": 8, "O_O_bonds": 0}, "structure_from_the_learned_potentials": {"cell_angstrom": [10.5, 10.5, 29.0], "elements": "Si O O Si O O O O O O O O O O Si O O O O Si O Si O Si O O O Si O O Si O Si Si O O O O O Si O O Si Si Si Si Si O O O O O O Si Si O O O Si Si Si Si O O O O O O Si Si O O O O O Hf O O Hf Hf O O O Hf Hf O Hf O Hf O O Hf O O O O O O O O O O Hf Hf O Hf O Hf Hf Hf O O Hf O O O O O O O O Hf O O O O O O Hf O O Hf O Hf Hf O Hf O Hf Hf Hf O O O O B O O O O Ce O O Ce B B Ce B O O O O O O Ce O", "tags": "0110000011001011011111110101001001100110111010111110011011000011000001101222211212122212221112222212212111211111211122111211212112221111222121221111111111111111111111", "positions_angstrom": [[5.218, 5.362, 7.98], [2.074, 3.693, 12.186], [8.715, 3.595, 9.357], [4.324, 3.213, 6.091], [1.137, 1.319, 5.906], [6.629, 0.207, 6.109], [0.399, 10.289, 8.061], [4.559, 6.758, 7.42], [2.958, 0.901, 9.327], [4.236, 6.663, 14.914], [2.836, 3.386, 5.449], [2.194, 7.564, 6.636], [0.868, 8.032, 9.892], [7.838, 1.337, 8.226], [2.236, 2.359, 9.23], [0.177, 5.428, 9.78], [4.456, 1.588, 6.219], [9.094, 9.329, 9.75], [6.25, 7.581, 10.894], [7.397, 2.632, 14.57], [5.535, 5.495, 9.541], [4.032, 10.178, 9.289], [1.036, 1.347, 12.686], [6.134, 3.687, 11.799], [0.028, 6.51, 5.488], [9.785, 9.953, 12.233], [10.154, 7.907, 7.642], [1.001, 6.556, 10.612], [5.563, 3.87, 5.214], [4.366, 4.037, 7.513], [0.557, 10.374, 13.17], [4.326, 9.26, 6.268], [7.028, 4.199, 5.916], [9.247, 5.101, 9.095], [0.293, 6.598, 12.067], [3.38, 8.829, 8.632], [7.637, 2.713, 6.125], [4.701, 9.786, 10.7], [7.301, 1.966, 19.842], [1.472, 2.885, 6.185], [2.525, 5.916, 10.823], [8.762, 1.286, 10.647], [5.866, 9.022, 11.553], [0.607, 7.782, 6.318], [3.122, 4.408, 11.169], [0.201, 0.11, 6.439], [8.723, 10.224, 11.061], [4.586, 4.222, 11.857], [9.498, 5.218, 13.623], [8.141, 6.18, 9.616], [1.741, 9.252, 13.151], [1.792, 2.91, 7.777], [9.182, 0.542, 6.128], [6.75, 6.133, 10.442], [7.916, 2.223, 9.643], [9.522, 5.233, 7.538], [6.572, 2.691, 10.547], [3.836, 3.075, 16.109], [10.381, 8.952, 8.874], [7.81, 1.194, 6.624], [5.103, 0.162, 6.661], [3.623, 8.076, 7.207], [0.945, 2.295, 10.213], [7.322, 1.046, 14.882], [5.194, 0.178, 8.268], [0.514, 9.245, 5.604], [6.644, 5.122, 7.211], [0.252, 3.848, 5.712], [9.777, 5.136, 5.95], [0.88, 2.657, 11.79], [3.206, 3.506, 9.834], [8.309, 4.967, 5.229], [7.181, 1.166, 17.251], [5.387, 8.518, 21.961], [5.388, 5.798, 21.776], [1.89, 7.053, 23.358], [1.889, 5.799, 21.776], [6.998, 6.618, 15.443], [8.746, 5.998, 19.586], [5.385, 1.798, 23.35], [0.014, 7.13, 19.738], [3.635, 0.504, 23.714], [5.286, 10.022, 18.295], [7.136, 9.635, 22.247], [0.137, 4.39, 22.264], [1.884, 3.273, 21.968], [5.385, 6.093, 19.542], [7.133, 2.945, 23.784], [8.884, 1.798, 23.352], [8.886, 3.276, 21.971], [3.623, 1.925, 19.912], [3.567, 3.397, 18.441], [9.204, 2.204, 18.094], [7.136, 8.199, 23.78], [1.88, 0.549, 21.763], [8.891, 5.804, 21.782], [8.883, 0.551, 21.763], [1.889, 8.52, 21.96], [8.941, 9.774, 18.313], [0.134, 2.944, 23.786], [5.385, 0.547, 21.762], [1.855, 4.723, 18.164], [3.636, 4.388, 22.257], [1.909, 0.782, 19.658], [0.073, 4.664, 20.14], [3.616, 8.7, 18.409], [3.638, 8.201, 23.779], [1.894, 6.099, 19.622], [7.367, 3.085, 18.09], [0.258, 3.385, 18.595], [3.692, 7.181, 19.855], [3.664, 4.652, 20.086], [5.388, 7.051, 23.359], [1.793, 9.955, 18.104], [8.448, 7.251, 17.922], [3.517, 9.881, 20.12], [7.133, 0.503, 23.719], [3.64, 5.756, 23.731], [7.12, 4.649, 19.791], [0.348, 6.834, 14.434], [0.207, 1.943, 20.042], [3.638, 9.636, 22.243], [5.402, 7.558, 17.923], [7.064, 7.246, 19.912], [7.138, 5.756, 23.737], [3.504, 8.879, 16.269], [8.888, 8.522, 21.969], [0.191, 9.915, 20.154], [8.974, 0.784, 19.659], [5.387, 3.272, 21.965], [0.145, 5.757, 23.74], [1.883, 1.798, 23.351], [4.993, 4.975, 17.821], [5.46, 0.953, 19.675], [7.047, 8.814, 18.432], [7.126, 9.968, 20.125], [0.138, 9.638, 22.245], [0.132, 0.503, 23.72], [8.89, 7.054, 23.365], [0.189, 8.675, 18.448], [7.136, 4.39, 22.262], [10.345, 8.126, 16.5], [3.634, 2.945, 23.78], [0.142, 8.2, 23.778], [9.088, 4.74, 17.874], [9.464, 3.893, 13.25], [6.421, 3.078, 13.301], [10.027, 3.492, 12.089], [5.408, 8.842, 13.074], [8.901, 2.993, 14.091], [5.268, 5.184, 15.689], [1.879, 2.222, 18.118], [5.397, 2.523, 18.326], [1.532, 8.671, 15.23], [7.22, 0.444, 16.146], [10.445, 6.23, 13.31], [9.005, 6.408, 16.044], [4.112, 1.89, 15.675], [7.032, 3.56, 15.884], [1.935, 7.47, 18.116], [6.982, 5.08, 11.665], [7.075, 9.548, 16.231], [7.221, 9.9, 11.508], [4.428, 0.772, 15.239], [5.3, 8.698, 15.164], [0.232, 10.333, 14.757]]}, "structure_after_r2SCAN": {"cell_angstrom": [10.5, 10.5, 29.0], "elements": "Si O O Si O O O O O O O O O O Si O O O O Si O Si O Si O O O Si O O Si O Si Si O O O O O Si O O Si Si Si Si Si O O O O O O Si Si O O O Si Si Si Si O O O O O O Si Si O O O O O Hf O O Hf Hf O O O Hf Hf O Hf O Hf O O Hf O O O O O O O O O O Hf Hf O Hf O Hf Hf Hf O O Hf O O O O O O O O Hf O O O O O O Hf O O Hf O Hf Hf O Hf O Hf Hf Hf O O O O B O O O O Ce O O Ce B B Ce B O O O O O O Ce O", "tags": "0110000011001011011111110101001001100110111010111110011011000011000001101222211212122212221112222212212111211111211122111211212112221111222121221111111111111111111111", "positions_angstrom": [[5.218, 5.362, 7.98], [1.978, 3.79, 12.154], [8.682, 3.626, 9.357], [4.324, 3.213, 6.091], [1.137, 1.319, 5.906], [6.629, 0.207, 6.109], [0.399, 10.289, 8.061], [4.559, 6.758, 7.42], [2.918, 0.896, 9.304], [3.582, 6.998, 14.841], [2.836, 3.386, 5.449], [2.194, 7.564, 6.636], [0.871, 8.067, 9.878], [7.838, 1.337, 8.226], [2.195, 2.352, 9.237], [0.114, 5.466, 9.834], [4.456, 1.588, 6.219], [9.084, 9.358, 9.725], [6.226, 7.619, 10.833], [7.156, 2.829, 14.476], [5.507, 5.504, 9.534], [4.012, 10.194, 9.27], [1.096, 1.371, 12.698], [6.033, 3.727, 11.664], [0.028, 6.51, 5.488], [9.801, 10.026, 12.171], [10.154, 7.907, 7.642], [0.986, 6.604, 10.606], [5.563, 3.87, 5.214], [4.366, 4.037, 7.513], [0.578, 10.389, 13.131], [4.326, 9.26, 6.268], [7.028, 4.199, 5.916], [9.218, 5.126, 9.093], [0.374, 6.719, 12.094], [3.38, 8.829, 8.632], [7.637, 2.713, 6.125], [4.693, 9.844, 10.678], [6.726, 2.372, 19.57], [1.472, 2.885, 6.185], [2.505, 5.96, 10.741], [8.681, 1.332, 10.645], [5.85, 9.054, 11.5], [0.607, 7.782, 6.318], [3.044, 4.454, 11.122], [0.201, 0.11, 6.439], [8.707, 10.264, 11.03], [4.506, 4.314, 11.817], [9.217, 5.366, 13.241], [8.108, 6.22, 9.575], [1.702, 9.218, 13.076], [1.792, 2.91, 7.777], [9.182, 0.542, 6.128], [6.724, 6.17, 10.405], [7.866, 2.257, 9.61], [9.522, 5.233, 7.538], [6.469, 2.743, 10.408], [3.381, 3.357, 15.708], [10.381, 8.952, 8.874], [7.81, 1.194, 6.624], [5.103, 0.162, 6.661], [3.623, 8.076, 7.207], [0.908, 2.306, 10.229], [7.171, 1.271, 14.855], [5.194, 0.178, 8.268], [0.514, 9.245, 5.604], [6.644, 5.122, 7.211], [0.252, 3.848, 5.712], [9.777, 5.136, 5.95], [0.836, 2.673, 11.81], [3.167, 3.497, 9.835], [8.309, 4.967, 5.229], [6.745, 1.322, 17.214], [4.886, 8.919, 21.594], [4.887, 6.2, 21.41], [1.389, 7.454, 22.991], [1.388, 6.2, 21.41], [6.376, 6.825, 15.12], [8.289, 6.39, 19.247], [4.884, 2.199, 22.983], [-0.447, 7.529, 19.327], [3.134, 0.906, 23.348], [4.797, 10.311, 17.95], [6.635, 10.036, 21.88], [-0.364, 4.791, 21.897], [1.383, 3.674, 21.601], [4.895, 6.461, 19.183], [6.632, 3.346, 23.417], [8.383, 2.199, 22.986], [8.386, 3.677, 21.604], [3.109, 2.331, 19.568], [3.063, 3.731, 18.084], [8.619, 2.684, 17.77], [6.635, 8.6, 23.414], [1.379, 0.95, 21.396], [8.39, 6.205, 21.416], [8.382, 0.952, 21.397], [1.388, 8.921, 21.593], [8.476, 10.059, 18.008], [-0.366, 3.345, 23.419], [4.884, 0.948, 21.396], [1.392, 5.088, 17.789], [3.136, 4.789, 21.89], [1.389, 1.18, 19.315], [-0.405, 5.063, 19.762], [3.141, 9.086, 18.118], [3.137, 8.602, 23.412], [1.412, 6.46, 19.236], [6.735, 3.476, 17.855], [-0.246, 3.759, 18.219], [3.182, 7.559, 19.502], [3.191, 5.045, 19.685], [4.887, 7.452, 22.992], [1.351, 10.3, 17.804], [7.828, 7.528, 17.572], [3.062, 10.31, 19.77], [6.632, 0.904, 23.352], [3.139, 6.157, 23.365], [6.653, 5.031, 19.382], [0.171, 6.605, 14.453], [-0.329, 2.328, 19.652], [3.137, 10.037, 21.876], [4.918, 7.88, 17.588], [6.571, 7.61, 19.63], [6.637, 6.157, 23.37], [3.121, 9.352, 16.01], [8.387, 8.923, 21.602], [-0.3, 10.315, 19.78], [8.409, 1.177, 19.271], [4.886, 3.673, 21.598], [-0.356, 6.158, 23.373], [1.382, 2.199, 22.984], [4.633, 5.241, 17.447], [4.931, 1.273, 19.316], [6.567, 9.146, 18.157], [6.631, 10.366, 19.778], [-0.362, 10.039, 21.878], [-0.369, 0.904, 23.353], [8.389, 7.456, 22.998], [-0.26, 9.084, 18.078], [6.636, 4.791, 21.895], [9.807, 8.297, 16.188], [3.134, 3.346, 23.414], [-0.359, 8.602, 23.412], [8.746, 5.207, 17.478], [9.276, 4.001, 13.152], [6.284, 3.048, 13.113], [9.936, 3.404, 12.139], [5.331, 8.854, 12.992], [8.67, 3.281, 14.13], [4.75, 5.427, 15.29], [1.371, 2.58, 17.744], [4.844, 2.756, 17.888], [1.33, 8.464, 15.114], [6.898, 0.665, 16.068], [10.322, 6.222, 13.216], [8.528, 6.674, 15.783], [3.794, 2.191, 15.334], [6.573, 3.802, 15.664], [1.491, 7.809, 17.637], [6.921, 5.097, 11.61], [6.725, 9.772, 16.036], [7.222, 9.896, 11.505], [4.26, 1.108, 14.944], [4.93, 8.929, 15.044], [0.194, 10.29, 14.69]]}, "run_times": ["melt and quench of 2 cells with the learned potential PET-MAD, 64 runs (166 atoms): 3,548 to 6,232 s each on 4 vCPUs (AMD EPYC, Intel Xeon).", "r²SCAN relaxation, 127 runs (166 atoms): 503 to 9,206 s each on 16 vCPUs (AMD EPYC, Intel Xeon).", "HSE06 single point, 4 runs (166 atoms): 653 to 1,732 s each on 16 vCPUs (AMD EPYC, Intel Xeon)."]}